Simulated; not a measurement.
{"formula": "PbSn3Se4", "space_group": "Cmmm", "property": "Mössbauer parameters", "of": {"nucleus": "119Sn"}, "method": {"name": "r²SCAN+rVV10", "program": "dft", "known_error": "In our tests its isomer shifts missed 27 measured ones by 0.12 mm/s on average, and its splittings were typically a quarter off, and too large for tin(II)."}, "notes": ["The parameters are for atoms at rest. Velocities are for the γ ray of 23.87 keV. The splitting has the sign of eQVzz, for the excited level's tabulated quadrupole moment Q of −132 mb (Stone, IAEA, INDC(NDS)-0833, 2021). A site's number counts its element's sites in the structure's order.", "The isomer shift is against CaSnO₃ or SnO₂, from the density at the nucleus by a straight line that is fitted to the measured shifts of 27 sites. How well it ranks similar crystals hasn't been tested.", "Spin–orbit coupling is left out, which can move the gradients at and beside Pb and Sn. In our tests it moved some heavy elements' by next to nothing, and Bi's in Bi₂Se₃ by over half.", "Where the asymmetry is near 1, the signs and Vzz's axis say little.", "The remaining notes are on the crystal's structure and ground state.", "The ground state's two gaps alone don't show whether spin–orbit coupling has inverted the bands."], "caution": "The crystal's structure or ground state is in some doubt; see the notes after the results.", "structure": {"cell": {"a": 8.525, "b": 12.052, "c": 4.259}, "sites": [["Pb", "2a", 0, 0, 0], ["Sn", "2b", 0.5, 0, 0], ["Sn", "4f", 0.25, 0.25, 0.5], ["Se", "4h", 0.2554, 0, 0.5], ["Se", "4i", 0, 0.2527, 0]], "relaxed_in": "r²SCAN+rVV10", "starting_structure": "a calculated one from the Alexandria database"}, "values": {"sites": {"Sn1": {"isomer_shift_mm_per_s": 3.76, "quadrupole_splitting_mm_per_s": 0.01, "Vzz_1e21_V_per_m2": -0.171, "asymmetry": 0.43, "Vzz_axis": "along c"}, "Sn2": {"isomer_shift_mm_per_s": 3.7, "quadrupole_splitting_mm_per_s": 0.02, "Vzz_1e21_V_per_m2": -0.198, "asymmetry": 0.88, "Vzz_axis": "at 42° to its shortest bond (to Se)"}}, "mean_isomer_shift_mm_per_s": 3.72}, "ground_state": {"method": "r²SCAN+rVV10", "program": "dft", "energy_above_hull_meV_per_atom": 35, "magnetic_order": "none"}, "notes_on_the_results": {"notes": ["By Löwdin's projections, Sn1's valence shell holds 1.89 s and 1.72 p electrons, of which the p orbital along the axis of Vzz holds 0.57 electrons, and the two across it 0.57 each on average; Sn2's valence shell holds 1.89 s and 1.74 p electrons, of which the p orbital along the axis of Vzz holds 0.58 electrons, and the two across it 0.58 each on average. These counts move charge from anions to cations, so they compare only between sites with like neighbours, and to about 0.03 electron. In our tests an imbalance of under 0.2 electron followed the gradient poorly. In a few test crystals an s electron was worth about +3.6 mm/s of shift, and a p electron −0.4.", "The remaining notes are on the crystal's structure and ground state.", "The ground state's bands, in r²SCAN+rVV10, touch or overlap only slightly, and that functional can close a real gap."]}, "run_times": {"this_property": ["r²SCAN+rVV10 single point with electric field gradients, 2 runs (8 atoms): 15 s (864 k-points) and 34 s (1,920 k-points) on 16 vCPUs (Intel Xeon).", "r²SCAN+rVV10 single point (8 atoms, 384 k-points): 55 s on 4 vCPUs (Intel Xeon).", "Together these used 17 vCPU-minutes."]}}